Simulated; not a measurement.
{"formula": "Nb3GeC2", "space_group": "P6_3/mmc", "property": "relaxed structure and formation energy", "method": {"name": "r²SCAN", "program": "dft", "known_error": "On alloys and other crystals with few anions or none in our tests, it missed measured formation enthalpies by 0.05 eV per atom and volumes by 1.5% on average. Its competing phases and elements may have used any of our builds. Put on one zero, their energies agreed within 0.13 meV per atom in nine of ten, but about one magnetic run in fifty ended in another state."}, "notes": ["A learned potential took the relaxation's first steps, and DFT finished it. No distortion of lower symmetry was looked for, except any that an order of spins or orbitals brings, so the crystal may be unstable against one.", "The hull is built from a list of measured and predicted phases of these elements, in the same method. Most of those were relaxed by a learned potential and then loosely by DFT, which in a few left the potential's cell as it was.", "In our tests the cohesive energies of 22 transition metals missed by 0.4 eV per atom on average, and a compound carries its elements' errors in proportion.", "The states at the Fermi level are averaged over about 0.1 eV.", "A label such as Nb1 counts that element's sites, in the structure's order.", "The formation energy is relative to bcc Nb, diamond Ge and graphite.", "Our list of phases has no other structure of this formula, so none was compared."], "values": {"formation_energy_eV_per_atom": -0.587, "energy_above_hull_meV_per_atom": 33, "cohesive_energy_eV_per_atom": 6.99, "band_gap_eV": 0.0, "states_at_fermi_level_per_eV_per_atom": 0.46, "unenhanced_sommerfeld_coefficient_mJ_per_K2_per_mol_of_atoms": 1.08, "density_g_per_cm3": 7.82, "volume_Å3_per_atom": 13.28, "magnetic_order": "none", "dimensions_of_bonding": 3, "is_polar": false, "nearest_neighbours_Å": {"Nb–C": 2.19, "Nb–Ge": 2.77}, "neighbours": {"Nb1": "6 C at 2.25 Å and 12 Nb (6 at 3.11 and 6 at 3.16 Å) [NbC₆ octahedron]", "Nb2": "3 C at 2.19 Å, 3 Ge at 2.77 Å and 9 Nb (3 at 3.11 and 6 at 3.16 Å)", "Ge": "6 Nb at 2.77 Å", "C": "6 Nb (3 at 2.19 and 3 at 2.25 Å) [CNb₆ octahedron]"}, "shortest_distances_of_other_pairs_Å": {"Ge–Ge": 3.16}, "lowest_mixture_of_other_formulas": [{"formula": "Nb2GeC", "space_group": "P6_3/mmc", "share_of_atoms": 0.5, "formation_energy_eV_per_atom": -0.597, "structure_is_from": "the Materials Project"}, {"formula": "Nb6C5", "space_group": "P3_112", "share_of_atoms": 0.458, "formation_energy_eV_per_atom": -0.702, "structure_is_by_analogy": true}, {"formula": "Ge", "share_of_atoms": 0.042}], "energy_above_that_mixture_meV_per_atom": 33}, "structure": {"cell": {"a": 3.162, "c": 18.405}, "sites": [["Nb", "2a", 0, 0, 0], ["Nb", "4f", "1/3", "2/3", 0.1369], ["Ge", "2b", 0, 0, 0.25], ["C", "4f", "1/3", "2/3", 0.5713]], "relaxed_in": "r²SCAN", "before_relaxation": {"source": "a calculated one from the Open Quantum Materials Database", "space_group": "P6_3/mmc", "cell": {"a": 3.174, "c": 18.547}, "sites": [["Nb", "2a", 0, 0, 0], ["Nb", "4f", "1/3", "2/3", 0.1366], ["Ge", "2b", 0, 0, 0.25], ["C", "4f", "1/3", "2/3", 0.5713]]}}, "notes_on_the_results": {"notes": ["Through its 6 C, Nb1 shares edges with 12 Nb, and corners with 6 Nb (Nb–C–Nb 178°). Through its 3 C, Nb2 shares edges with 3 Nb, and corners with 9 Nb (Nb–C–Nb 93 to 178°). That count leaves out Ge.", "No lower state came from starting with parallel or opposed spins."]}, "run_times": {"relaxation_and_ground_state": ["The learned potential PET-MAD, first guess at the structure, which DFT may not use (12 atoms): 15 s on 4 vCPUs (AMD EPYC).", "r²SCAN single point, 10 runs (12 atoms): from 10 s (242 k-points, light settings) to 22 s (242 k-points, spin-polarised, light settings) on 4 vCPUs (AMD EPYC), summing to 2.6 min.", "r²SCAN single point, 2 runs (24 atoms, 144 k-points, spin-polarised, light settings): 19 s each on 16 vCPUs (AMD EPYC).", "r²SCAN relaxation (12 atoms, 432 k-points, 8 steps): 14 s on 16 vCPUs (AMD EPYC).", "r²SCAN single point with band energies (12 atoms, 441 k-points, bands at 153 k-points): 8 s on 16 vCPUs (AMD EPYC).", "Together these used 27 vCPU-minutes."]}}